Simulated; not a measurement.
{"formula": "La6Co2Pt", "space_group": "P-31m", "property": "Bader charges", "method": {"name": "r²SCAN+rVV10, with Bader's analysis of the density", "program": "our DFT code", "known_error": "In our tests on over 100 crystals, our DFT code's and VASP's mean charges of an element differed by 0.01 e in the median, and by about 0.3 e at most, in perchlorates, where our DFT code's match a calculation with all the electrons."}, "notes": ["A Bader charge is not an oxidation state: in a salt it's usually smaller, and in an alloy it also counts how the atoms share the space.", "Our own script averages the atoms' charges, and gives any maximum of the density on a bond between two like atoms of a non-metal or metalloid to those atoms.", "Electrons between the atoms, as in an electride, count as an atom's unless the density has a maximum there.", "The values leave out spin–orbit coupling.", "The remaining notes are on the crystal's structure and ground state.", "r²SCAN puts the magnetic metals Cr, Fe and Co too low in energy beside many of their compounds, so one that has been made can seem unstable, most of all where that element is among its competing phases."], "values": {"mean_charges_e": {"La": 0.81, "Co": -1.52, "Pt": -1.81}, "mean_basin_volumes_Å3": {"La": 34.5, "Co": 24.3, "Pt": 34.1}}, "structure": {"cell": {"a": 7.087, "c": 6.658}, "sites": [["La", "6k", 0.3513, 0, 0.226], ["Co", "2c", "1/3", "2/3", 0], ["Pt", "1a", 0, 0, 0]], "relaxed_in": "r²SCAN+rVV10", "starting_structure": "a calculated one from the Alexandria database"}, "ground_state": {"method": "r²SCAN+rVV10", "program": "our DFT code", "energy_above_hull_meV_per_atom": 133, "magnetic_order": "none"}, "run_times": {"this_property": ["Our DFT code, r²SCAN+rVV10 single point with Bader charges (9 atoms, 392 k-points): 21 s on 16 vCPUs (Intel Xeon)."]}}